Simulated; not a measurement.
{"property": "XPS core-level shifts at a defect", "host": "germanium", "formula": "Ge", "space_group": "Fd-3m", "defect": "C on a site of Ge next to In on a site of Ge", "symbol": "C_Ge–In_Ge(-1)", "charge": -1, "series": ["Core-level shifts of C in germanium", "Core-level shifts of In in germanium", "Core-level shifts of the host's atoms around a guest on a site of Ge next to In on a site of Ge in germanium"], "method": "Every value is calculated by DFT, and not measured, in the plane-wave PAW program VASP 6.6.1. The cell has 216 sites, on the measured lattice (at 298 K, doi:10.1107/S0021889875010965), with one mean-value k-point, a cutoff of 410 eV, a finer grid for the density than usual and the PAW files C, Ge_GW and In_d. The Ge that gets a hole has Ge_d_GW instead, whose d shell is in the valence, both with the hole and without, but not in the relaxation or the table of atoms. The start is the lowest state of this charge in an earlier search of many sites, shapes and spins, in r²SCAN and HSE06. Its relaxation is in the meta-GGA r²SCAN, as a closed shell. That state's bonds, charges and core levels are used to choose at most three atoms, within 5.5 Å of the defect. On that structure, r²SCAN, the screened hybrid HSE06 and the GGA PBEsol give each one's binding energy as the difference of two total energies (ΔSCF), without and with a whole core hole. Its electron leaves the cell, the valence electrons relax, and the atoms and the other core electrons are held. The hole has no spin, and there is no spin–orbit coupling. Such an energy holds a constant of the PAW file, so only its shift is given, from a reference in the same supercell. Our own code aligns each cell with the perfect one by its far atoms' core levels, and takes out the potential of a charged defect's images, as Kumagai and Oba's point charges (Phys. Rev. B 89, 195205) in the crystal's calculated static permittivity. Bader charges are from critic2, with the smooth valence density summed in the whole density's basins, so they can differ from all-electron ones. The warm-ups start from neutral atoms' density, which in a charged cell draws a harmless warning from VASP's mixer (BRMIX).", "definitions": "A positive shift is to a higher binding energy. It's that between two peaks of one sample, with one Fermi level, in the limit of few defects. A defect that moves the Fermi level also moves all the peaks together, which isn't counted. A charged defect's own potential is counted, with no screening by free carriers or by a nearby defect of the other sign. The initial-state part is from the Kohn–Sham core level in the ground state, and the screening part is the rest, which is negative where the electrons screen the hole better than at the reference. The final state is the one that an SCF with a closed shell reached, and there are no satellites, widths or intensities. Few atoms lie beside a dilute defect, so a shift doesn't show that its peak could be seen. A small v is a vacancy.", "lab_check": "This method missed its lab check, whose mark was a mean miss of 25%. On 36 shifts of a host's atom with one or two known bonds changed, r²SCAN's mean miss was 0.63 eV, or 56% of the measured shifts' mean size (59% in HSE06 and 52% in PBEsol). Of the 34 that were measured at 0.3 eV or more, it gave 33 the right sign and 1 almost no shift, but it gave the smaller shift of Si–H in silicon the wrong sign. All are lines of O, C, Si, Ge or As, so no metal's line was checked, and none was measured at a lone defect in a bulk crystal. They are of the same bond at a surface, at an interface or in a film, where its strain, screening and charge differ. Our shift was too large in 13 of the 14 where our defect was charged (mostly O–H), and too small in 15 of the 22 where it was neutral. On 6 shifts between two forms of a guest, mostly in heavily doped or implanted samples, r²SCAN's mean miss was 2.55 eV (89%), with every sign right. Most of that miss is from two shifts in SiO₂ between forms of opposite charge, which it made about 2.5 times too large.", "known_error": "In our tests in r²SCAN, a cell about twice as large moved 35 shifts at 16 charged defects by a mean 0.02 eV (1.5% of their mean size) and at most 0.08, and 12 shifts at 6 neutral ones by a mean 0.04 eV (6%) and at most 0.15, at a deep defect in silicon. A cutoff of 600 eV with harder PAW files for the light elements moved 20 shifts by a mean 0.01 eV (0.7%). Like atoms' core levels in the perfect cells differ by up to 0.04 eV, and mostly by under 0.01, so a shift of under 0.1 eV means little. Searching 61 defects again, with three times the random moves, found a lower state at 7 of their 183 stable charges (4%).", "notes": ["With one k-point, atoms that should be alike beside a deep defect in silicon can differ in their places and shifts, and the most shifted of them is the one given. This host's narrow gap probably gives it the same error."], "lines": [{"line": "C 1s", "atom": "C1", "which": "the defect's own C", "neighbours_in_r²SCAN": "3 Ge at 2.05 to 2.06 Å and 1 In at 2.27 Å", "Bader_charge_in_r²SCAN_e": -1.23, "against": "the line of C_Ge(0) in the same crystal", "note": "With the hole in the reference the lowest empty level lies only 0.19 eV in PBEsol above the highest filled one, at this k-point, and the far atoms feel only part of the charge that they do of a hole in the perfect crystal (74% in PBEsol). So some charge may have fallen towards that hole, or another final state may lie close by, and this shift is less sure.", "shift_eV": {"r²SCAN": -0.74, "HSE06": -0.76, "PBEsol": -0.65}, "agreement_between_methods": "The three methods agree on the sign. They span 0.11 eV, or 15% of their mean size.", "parts_in_r²SCAN_eV": {"initial_state": -0.78, "screening": 0.04}, "alignment_and_images_included_in_r²SCAN_eV": -0.12, "reference_sites_in_r²SCAN": [{"neighbours": "4 Ge at 2.10 Å", "Bader_charge_e": -1.15}]}, {"line": "In 3d", "atom": "In2", "which": "the defect's own In", "neighbours_in_r²SCAN": "1 C at 2.27 Å and 3 Ge at 2.60 to 2.61 Å", "Bader_charge_in_r²SCAN_e": 0.64, "against": "the line of In_Ge(-1) in the same crystal", "shift_eV": {"r²SCAN": 0.26, "HSE06": 0.27, "PBEsol": 0.22}, "agreement_between_methods": "The three methods agree on the sign. They span 0.05 eV, or 20% of their mean size.", "parts_in_r²SCAN_eV": {"initial_state": 0.17, "screening": 0.09}, "alignment_and_images_included_in_r²SCAN_eV": -0.02, "reference_sites_in_r²SCAN": [{"neighbours": "4 Ge at 2.55 to 2.56 Å", "Bader_charge_e": 0.38}]}, {"line": "Ge 2p", "atom": "Ge3", "which": "the Ge whose bonds the defect changes most, or one of several such, which is on or near a site of its own, 2.1 Å from the nearest part of the defect", "neighbours_in_r²SCAN": "1 C at 2.05 Å and 3 Ge at 2.48 to 2.51 Å", "Bader_charge_in_r²SCAN_e": 0.37, "against": "the line of Ge in the perfect crystal", "shift_eV": {"r²SCAN": 0.11, "HSE06": 0.12, "PBEsol": 0.09}, "agreement_between_methods": "The three methods don't settle the sign, as at least one is within 0.1 eV of zero. They span 0.03 eV, or 28% of their mean size.", "parts_in_r²SCAN_eV": {"initial_state": 0.03, "screening": 0.08}, "alignment_and_images_included_in_r²SCAN_eV": -0.14, "reference_sites_in_r²SCAN": [{"neighbours": "4 Ge at 2.45 Å", "Bader_charge_e": 0.0}]}], "structure_in_r²SCAN": {"shape": "One C lies on a 4-fold site of Ge, with 3 Ge at 2.05 to 2.06 Å and 1 In at 2.27 Å. One In lies 0.38 Å from a 4-fold site of Ge, with 1 C at 2.27 Å and 3 Ge at 2.60 to 2.61 Å. Those two atoms are 2.27 Å apart.", "largest_force_eV_per_Å": 0.02, "triplet_above_the_closed_shell_at_this_structure_and_k_point_eV": 0.65, "references": {"C_Ge(0)": "One C lies on a 4-fold site of Ge, with 4 Ge at 2.10 Å.", "In_Ge(-1)": "One In lies on a 4-fold site of Ge, with 4 Ge at 2.55 to 2.56 Å."}, "primitive_cell_Å": ["0.0000 2.8289 -2.8289", "-2.8285 -2.8288 0.0000", "0.0000 2.8289 2.8289"], "supercell_matrix": [[3, 6, 3], [3, 0, 3], [3, 0, -3]], "nearest_image_Å": 17}, "run_times": ["r²SCAN relaxation in VASP, with core levels and a triplet's single point, 3 runs (216 atoms): 946 to 1,645 s each on 16 vCPUs (AMD EPYC).", "r²SCAN relaxation of the perfect cell in VASP, with core levels (216 atoms): 403 s on 16 vCPUs (AMD EPYC).", "r²SCAN single point in VASP, and its Bader charges in critic2, 4 runs (216 atoms): 897 to 1,464 s each on 16 vCPUs (AMD EPYC, Intel Xeon).", "r²SCAN single points without a core hole and with each, in VASP, from a semilocal warm-up, 5 runs (216 atoms): 960 to 3,540 s each on 16 vCPUs (AMD EPYC, Intel Xeon).", "HSE06 single point without a core hole, in VASP, from a semilocal warm-up, 6 runs (216 atoms): 1,335 to 2,236 s each on 16 vCPUs (AMD EPYC, Intel Xeon).", "HSE06 single point with a core hole, in VASP, from a semilocal warm-up, 6 runs (216 atoms): 1,995 to 2,792 s each on 16 vCPUs (AMD EPYC, Intel Xeon).", "PBEsol single points without a core hole and with each, in VASP, from a semilocal warm-up, 5 runs (216 atoms): 379 to 2,258 s each on 16 vCPUs (AMD EPYC, Intel Xeon).", "PBEsol single point without a core hole, in VASP, from a semilocal warm-up (216 atoms): 180 s on 16 vCPUs (AMD EPYC)."]}